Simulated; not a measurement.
{"formula": "Yb3Rh2H12", "space_group": "P-3m1", "property": "effective masses", "method": {"name": "r²SCAN without spin–orbit coupling or phonons, as the bare bands' conductivity masses, averaged over each edge's carriers at 300 K", "program": "The DFT code and BoltzTraP2 26.3.1", "known_error": "Our tests don't cover masses that fail their checks, or that are from a gap under 0.1 eV."}, "notes": ["Carrier masses, by BoltzTraP2 on the DFT code's bands in r²SCAN without spin–orbit coupling, whose gap is 0.07 eV. They are averaged over the carriers in all of a band edge's valleys at 300 K, with one relaxation time. Below, k is in the reciprocal axes of the conventional cell. The figures in these notes are only a guide, and aren't given as values.", "Values are capped at 50 mₑ. A heavier mass is only rough, and the interpolation's noise can make it far too light.", "r²SCAN puts ytterbium's filled 4f states too high, so the holes here may be theirs where a real crystal's aren't.", "The remaining notes are on the crystal's structure and ground state.", "r²SCAN binds trivalent Yb too weakly, by about 0.6 eV for each Yb atom beyond its usual error, and divalent YbCl₂ by 0.4, in our tests against measurement.", "r²SCAN puts ytterbium's filled 4f states too high, so the real gap may be much wider than r²SCAN's."], "caution": "Some of these results are doubtful; see the notes after them.", "values": {"electron_mass_mₑ": null, "hole_mass_mₑ": null}, "structure": {"cell": {"a": 4.832, "c": 8.121}, "sites": [["Yb", "1a", 0, 0, 0], ["Yb", "2d", "1/3", "2/3", 0.364], ["Rh", "2d", "1/3", "2/3", 0.7472], ["H", "6i", 0.1715, 0.8285, 0.6269], ["H", "6i", 0.4936, 0.5064, 0.8675]], "relaxed_in": "r²SCAN", "starting_structure": "a guess, made by putting other elements into another crystal's structure, and relaxing or resizing it with learned potentials"}, "ground_state": {"method": "r²SCAN", "program": "dft", "energy_above_hull_meV_per_atom": 0, "magnetic_order": "none"}, "notes_on_the_results": {"notes": ["Electrons, whose edge lies at a point near k = (0, 0.46, 0.17): 0.88 mₑ in the ab plane and 1.91 along c, with a harmonic mean of 1.08. Their density-of-states mass, with all bands and valleys, is 3.95 mₑ. At the edge's own wavevector, the next band lies 1.21 eV higher. Among the states within 0.1 eV of the edge, that vertical distance falls to about 0.65 eV.", "Holes, whose edge lies at L: 200 mₑ in the ab plane and 240 along c, with a harmonic mean of 210. Their band comes within 0.02 eV of that edge at a point near k = (0, 0.46, 0.17), where the gap counts as direct. Their density-of-states mass, with all bands and valleys, is 120 mₑ. At the edge's own wavevector, the next band lies 0.01 eV lower. Among the states within 0.1 eV of the edge, that vertical distance falls to zero.", "With a gap under 0.1 eV the masses are unsure, since a slight error in the levels could close it, or change a light mass greatly.", "A check of the slopes at some points suggests that the interpolation makes the holes about 10% too heavy.", "The remaining notes are on the crystal's structure and ground state.", "Spin–orbit coupling takes the ground state's density of states at the Fermi level from 0.00 to 2.53 per eV per atom."]}, "run_times": {"this_property": ["r²SCAN single point with band energies, 5 runs (17 atoms, 320 k-points): from 11 s (bands at 212 k-points) to 30 s (bands at 320 k-points) on 16 vCPUs (Intel Xeon), summing to 79 s.", "r²SCAN single point with band energies (17 atoms, 320 k-points, bands at 2 k-points): 16 s on 4 vCPUs (Intel Xeon).", "BoltzTraP2, band interpolation and Boltzmann transport (17 atoms, 23 bands, 458 irreducible k-points): 13 s on 4 vCPUs (Intel Xeon).", "Together these used 23 vCPU-minutes."]}}